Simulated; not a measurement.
{"formula": "Al2V4O9", "space_group": "C2/c", "property": "pair of antisites", "of": {"defect": "Al and V on each other's sites", "charge": 0}, "method": {"name": "r²SCAN+U (U = 1 eV on V) supercell, relaxed in a fixed cell", "program": "dft", "known_error": "It wasn't checked against measurement; in our tests larger cells changed it by up to 0.52 eV, and may change it by more where the two atoms aren't neighbours or leave their sites."}, "notes": ["Two nearby atoms of unlike elements, from among Al and V, were exchanged in an antiferromagnetic supercell of 120 atoms that repeats every 9.9 Å, and all atoms were relaxed in the fixed cell.", "Only the neutral defect was calculated, though in a crystal with a gap a charged one may cost less.", "An element's sites are numbered in the order in which the structure lists them.", "The remaining notes are on the crystal's structure and ground state.", "In our tests on oxides, the gap in r²SCAN with a U missed measured ones by 0.5 eV on average, and was about as often too wide as too narrow.", "r²SCAN+U can choose the wrong magnetic order, or give one to a crystal that really has none.", "With a U, an order of the d orbitals can distort a crystal far more than it really does."], "caution": "Some of these results are doubtful; see the notes after them.", "values": {"energy_to_exchange_two_nearby_atoms_eV": 0.04}, "structure": {"cell": {"a": 8.612, "b": 4.951, "c": 13.522, "beta": 90.79}, "sites": [["Al", "8f", 0.001, 0.0047, 0.1504], ["V", "8f", 0.1643, 0.5, 0.0169], ["V", "8f", 0.165, 0.4909, 0.8139], ["O", "4e", 0, 0.2917, 0.25], ["O", "8f", 0.0098, 0.3272, 0.914], ["O", "8f", 0.1467, 0.1419, 0.7525], ["O", "8f", 0.1605, 0.1953, 0.4141], ["O", "8f", 0.1735, 0.1471, 0.0859]], "relaxed_in": "r²SCAN+U (U = 1 eV on V)", "starting_structure": "a calculated one from the Alexandria database"}, "ground_state": {"method": "r²SCAN+U", "program": "dft", "energy_above_hull_meV_per_atom": 30, "magnetic_order": "antiferromagnetic", "kind_of_order_is_decided_in_this_method": false}, "notes_on_the_results": {"notes": ["The cheapest pair is Al–V2 (2.88 Å), whose exchange takes 0.04 eV.", "The mean distance to the atoms that were nearest to each site goes from 1.92 to 2.01 Å with V on Al's site (6 O) and from 2.02 to 1.94 Å with Al on V2's site (6 O).", "The exchanged atoms' moments: V +1.5 μB, against +1.5 on its own site. Each is counted in a sphere whose size follows the atom's shortest bond, so part of a change can come from that. The crystal's gap in r²SCAN+U is 0.89 eV, and the swap leaves no level deep in it, and no free electrons or holes.", "With a U, electrons can settle in several states. Those beside the swap weren't fully searched, and no start moved an electron between atoms, so a lower state may have been missed.", "A learned potential (PET-OMat) gave DFT its first guesses, and found no other low minimum by pushing the atoms around this pair, leaving aside any in which it goes back. Also relaxed: Al–V2 (2.91 Å), at the same energy; Al–V1 (3.39 Å), 0.03 eV higher; Al–V1 (3.65 Å), 0.03 eV higher; Al–V1 (3.69 Å), 0.08 eV higher; Al–V1 (3.36 Å), 0.08 eV higher; Al–V1 (3.62 Å), 0.21 eV higher.", "The remaining notes are on the crystal's structure and ground state.", "The crystal's relaxation began in space group P-3c1 with 30 atoms in the primitive cell, and didn't keep that symmetry.", "The magnetic order is undecided, since the states that were compared may fill their orbitals differently.", "In rougher runs, whose k-points may differ, another magnetic order lies only 2.2 meV per V above the one that is given, and has a gap in r²SCAN+U that is about 0.5 eV wider.", "Against the structure on which the magnetic orders were first compared, the lowest one's relaxation shifts atoms by up to 0.05 Å."]}, "run_times": {"this_property": ["The learned potential PET-OMat, relaxations of a supercell with an antisite pair (120 atoms, 7 defect positions): 77 s on 16 vCPUs (AMD EPYC).", "r²SCAN+U relaxation in a fixed cell, 8 runs (120 atoms, 15 k-points, spin-polarised): from 5.4 min (5 steps) to 17 min (15 steps) on 16 vCPUs (AMD EPYC), summing to 91 min.", "r²SCAN+U single point, 15 runs (spin-polarised): from 21 s (60 atoms, 30 k-points) to 6.0 min (120 atoms, 36 k-points) on 16 vCPUs (AMD EPYC), summing to 64 min.", "Together these used 42 vCPU-hours.", "Its runs, timed or not, include those on the perfect crystal."]}}